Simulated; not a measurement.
{"title": "HCl replacing OH on (*N)₂(*NH)Si(OH), on β-Si₃N₄(0001) with 6.0 OH and 6.0 NH per nm²", "sort": "exchange of an end group", "process": "chemical etching, by neutral molecules or atoms in a vacuum, with no ions, light or solvent", "equation": "(*N)₂(*NH)Si(OH) + HCl(g) → (*N)₂(*NH)SiCl + H₂O(g)", "notation": "A star marks an atom that is bound to the rest of the solid, a dot a dangling bond, and (g) one molecule or atom in the gas.", "surface": "β-Si₃N₄(0001) with 6.0 OH and 6.0 NH per nm².", "molecules": ["HCl, hydrogen chloride"], "series": [{"series": "A molecule breaks one of a surface atom's bonds (the proton's relay: none; the surface: β-Si₃N₄(0001) with 6.0 OH and 6.0 NH per nm²; the site: 1; the bond: to OH; the atom's end groups: (OH); the atom's bonds to the solid: 3)", "what_changes": "the etchant", "here": "HCl"}, {"series": "A molecule breaks one of a surface atom's bonds (the etchant: HCl; the proton's relay: none; the atom's end groups: (OH); the atom's bonds to the solid: 3; the kind of bond: an end group's)", "what_changes": "the surface and its site", "here": "β-Si₃N₄(0001) with 6.0 OH and 6.0 NH per nm²; site 1; (*N)₂(*NH)Si(OH); bond to OH"}], "method": {"slab": "The slab was cut from the bulk crystal, with five atomic planes. Its lowest layers are held at the bulk's places, and their cut bonds are capped with H. Its top was annealed with the learned potential PET-MAD-S 1.6, and r²SCAN+rVV10 then chose among several forms. For this record DFT relaxed all but the 60 held atoms of the slab's 150 (Si₄₅N₆₀H₃₆O₉), in a periodic cell of 13.16 by 13.16 Å at 120° (1.50 nm²) that is 25 Å high. The cell's sides and the held atoms' places were set beforehand, with our DFT code, another plane-wave PAW code.", "dft": "Plane-wave PAW DFT in VASP 6.6.1, with a cutoff of 500 eV, the Γ point alone, Gaussian smearing of 0.01 eV and a dipole correction. Each gas is one molecule in a box, at the same cutoff. The PAW datasets are VASP's Cl_h, H_GW, N_GW_new, O_GW_new and Si, whose projectors are applied in real space on slabs. Structures were converged on r²SCAN+rVV10's own forces, to 0.03 eV/Å unless a doubt says otherwise, by our optimiser, in which a learned potential only chooses the next point. Each energy is then a single point from a fresh start, with its total moment held at a whole number. Where a closed shell on a slab had orbitals that polarise easily, or a narrow gap, a start with opposed moments was tried too, and a triplet if that won, if the gap was narrow or, in r²SCAN+rVV10, if one atom had filled and empty levels close together. A molecule with a small gap was tried at other total moments. Other methods began from r²SCAN+rVV10's moments, and on a slab kept an open shell's total. The lowest state is given, and that search can miss a lower one. The values in HSE06-D3(BJ), rev-vdW-DF2 and RPBE are such single points on r²SCAN+rVV10's structures, and not those methods' own minima or saddles. RPBE has no dispersion term, so can put a state that dispersion binds, as it does a large adsorbed molecule, far too high. Short launches in RPBE start each run, seed its spins, and print the charges of r²SCAN+rVV10's orbitals, which they then hold still. Their energies and forces, of which VASP can warn, aren't used. HSE06's exact exchange is on VASP's coarser grid (PRECFOCK = Fast), which by an estimate puts about 1% of such cases off by 0.02 to 0.05 eV, or over 10% of a small value.", "search": "Paths were searched with the potential PET-MAD (PET-MAD-S 1.6, learned from r²SCAN without spin), with D3(BJ) added. From 1 choice of reacting atoms it relaxed 151 poses with the bonds half made, tried to climb from 1 of them to saddles, and drove the bonds from 16 other starts, and found 11 paths, repeats included. 3 of the lowest paths were then tried in DFT. The record gives one that runs downhill from the gas if there is one, and otherwise the lowest, preferring those without side reactions. Each saddle has a negative curvature in DFT, and was followed down on both sides. A lower path, or another reaction altogether, may exist. Any barrier between the gas and the path's start wasn't searched for in DFT. Beside those counts, a second search from 21 new starts, with another learned potential, offered DFT two further paths. The lowest product was also sought by a second search, from new starts. Adsorbed forms were then sought again, by 114 relaxations on PET-MAD, this time also keeping those in which a proton passes to a base. DFT relaxed 2 of the new forms, which gave the adsorbed complex. DFT also relaxed an adsorbed form that an earlier search had met on this surface, for this step or another.", "clusters": "A value “on a cluster” is the slab's in HSE06-D3(BJ), plus the named method's less HSE06-D3(BJ)'s on H13ClN4OSi3, which is cut from each structure around the reacting atoms, with H on its 9 cut bonds. A gas is its own cluster. Those runs are PySCF's, all-electron and scalar-relativistic (X2C), with density fitting and no counterpoise correction. The functionals are in x2c-TZVPPall with added diffuse functions, and the VV10 and rVV10 terms are evaluated on densities that were converged without them. CCSD(T) is on restricted Hartree–Fock orbitals in x2c-TZVPPall, with a frozen core, and without the empty natural orbitals that MP2 and HSE06 hardly fill. MP2 adds those orbitals and the step to x2c-QZVPPall with diffuse functions, without extrapolating. Whatever the cluster leaves out, such as most of a molecule's binding by dispersion, stays the hybrid's. As a test of the cut, the change from r²SCAN+rVV10 to HSE06-D3(BJ) in the barrier differs by 0.03 eV between cluster and slab, or 1% of that value. In six steps of deposition, ωB97M-V's values on a cluster lay a mean 0.07 eV (6%) from its values on the whole slab in our DFT code, mostly binding more, and 0.19 eV (25%) for one adsorption.", "zero_point_terms": "They are harmonic, from the vibrations of 9 atoms at and around the reacting bonds, with all the others held. DFT's are from central differences of 0.03 Å, which soften the turning of an X–H, so that a free H₂'s or HF's reads up to about 200i cm⁻¹. "}, "known_errors": ["Where 17 saddles from the same search were set against experiments, mostly for small molecules on silicon and metals, r²SCAN+rVV10's energy from the gas was off by 0.38 eV on average (70% of their mean size), and too low in 16. Against seven measured activation energies of eliminations from silanes, halodisilanes and germanes in the gas, r²SCAN+rVV10 with zero-point terms was off by 0.18 eV on average (8%), and missed our mark on the changes between like reactions (0.28 eV off, or about 100% of their mean size). On those molecules ωB97M-V (7%) and CCSD(T) (5%) met our marks. The highest step of one atom's removal didn't predict the measured activation energies of eight whole etches of Si and SiO₂, and missed our mark. Three of those, all by halogens or their atoms, had a stage for which no path to a stable product was found, and the other five were off by 0.8 eV on average (about 80%). These checks, and any counts of repeated searches, are from calculations in our DFT code, another code. The quickest 26 of 28 steps that were searched afresh in both codes had the same sort of outcome, though in one a search found only a part of the path. Their r²SCAN+rVV10 barriers and other energies differed by a mean 0.018 eV (under 2%), and by at most 0.05 eV but for two reaction energies (0.13 and 0.28 eV), whose searches probably found different products. The other 2 weren't compared.", "In a random 44 steps with a whole barrier, a harder search from another seed moved that by a mean 0.04 eV (3%), and lowered no highest saddle by over 0.05 eV, but in two it found only a barrier 0.3 or 0.5 eV (5 or 48%) higher. Of eight with a partial or stray path, it lowered one by 1.05 eV (75% of those barriers' mean). Of 11 with no barrier, it gave a saddle in one. ", "Energies are electronic ones, extrapolated to no smearing, with no zero-point, thermal or entropy terms and no spin–orbit coupling. They hold for this slab and coverage, and the slab's size wasn't varied for this case.", "A lower adsorbed form may still lie nearby. "], "doubts": ["Some of these results are doubtful; see the notes after them."], "reacting_bonds": {"mechanism_searched": "The reacting Si atom gains Cl, and the O atom from which it parts gains H.", "site_and_mechanism": "directly", "bonds_to_form": ["Si85–Cl151", "O133–H152"], "bonds_to_break": ["Cl151–H152", "Si85–O133"]}, "outcome": "One saddle was found on the path.", "values": [{"quantity": "barrier"}, {"quantity": "saddle's energy from the gas"}, {"quantity": "reverse barrier"}, {"quantity": "largest rise"}, {"quantity": "adsorption energy", "definition": "The energy of the adsorbed complex less that of the reactants apart. It's negative where the gas binds, and includes a proton's move to a base. Only places near the reacting sites were searched.", "eV": {"r²SCAN+rVV10": -0.6, "CCSD(T) on a cluster": -0.38, "HSE06-D3(BJ)": -0.56, "rev-vdW-DF2": -0.5, "RPBE": 0.06, "ωB97M-V on a cluster": -0.47}, "agreement": "The slab's 3 methods with dispersion agree on the sign, and span 0.10 eV, or 17% of r²SCAN+rVV10's value. RPBE, without dispersion, has the opposite sign to r²SCAN+rVV10.", "zero_point_term_to_add_eV": {"r²SCAN+rVV10": 0.16}}, {"quantity": "reaction energy", "definition": "The energy of the products apart less that of the reactants apart. It's negative where the step releases energy. The surface after was relaxed from this path's end, and may not be in its lowest form.", "eV": {"r²SCAN+rVV10": 0.33, "CCSD(T) on a cluster": 0.31, "HSE06-D3(BJ)": 0.22, "rev-vdW-DF2": 0.29, "RPBE": 0.31, "ωB97M-V on a cluster": 0.27}, "agreement": "The slab's 3 methods with dispersion agree on the sign, and span 0.11 eV, or 33% of r²SCAN+rVV10's value. RPBE, without dispersion, has the same sign as r²SCAN+rVV10.", "zero_point_term_to_add_eV": {"r²SCAN+rVV10": 0.03}}, {"quantity": "reaction energy before anything leaves", "definition": "The energy of the path's end less that of the reactants apart.", "eV": {"r²SCAN+rVV10": -0.16, "CCSD(T) on a cluster": -0.1, "HSE06-D3(BJ)": -0.2, "rev-vdW-DF2": -0.12, "RPBE": 0.29, "ωB97M-V on a cluster": -0.15}, "agreement": "The slab's 3 methods with dispersion agree on the sign, and span 0.08 eV, or 50% of r²SCAN+rVV10's value. RPBE, without dispersion, has the opposite sign to r²SCAN+rVV10.", "zero_point_term_to_add_eV": {"r²SCAN+rVV10": 0.11}}, {"quantity": "desorption energy of what leaves", "definition": "The energy of the products apart less that of the path's end. It includes the surface's relaxation afterwards, and no barrier to it was searched for.", "eV": {"r²SCAN+rVV10": 0.49, "CCSD(T) on a cluster": 0.4, "HSE06-D3(BJ)": 0.42, "rev-vdW-DF2": 0.41, "RPBE": 0.02, "ωB97M-V on a cluster": 0.42}, "agreement": "The slab's 3 methods with dispersion agree on the sign, and span 0.08 eV, or 16% of r²SCAN+rVV10's value.", "zero_point_term_to_add_eV": {"r²SCAN+rVV10": -0.08}}], "notes": ["In the adsorbed complex a proton is already shared or has passed to a base, and no other bond has changed. That is the lowest state found before the highest saddle.", "A separate search over sites and conformers found no product of this equation alone that lies more than 0.05 eV below this path's."], "states": {"about": "All of these are r²SCAN+rVV10's, unless a key names another method. An atom's number is its place in the cell, and a bonded neighbour is any atom within about 1.3 times the sum of the covalent radii, which at a saddle can be a mere contact. Energies count from the surface before the step, with any arriving gas far away. An imaginary wavenumber is from DFT's curvature along a direction that the optimiser's model gave, so its size is roughly a lower limit. Stiff vibrations are the harmonic ones above 1300 cm⁻¹, of the atoms around the reacting bonds alone. A slab's gap and edges are those of the whole thin slab at its k-points, surface states and underside included, so they aren't the material's own. Where a molecule has no bound empty level, its LUMO is a state of its box. The dipole is the whole cell's, and is positive where its positive end is on top. Bader's charges are from VASP's smooth valence density, in basins that critic2 found, and in tests lay up to 0.23 e from those of our DFT code (about 6% of Si's, and 10% of H's). ", "in_order": [{"state": "the surface before the step", "is": "a minimum", "lengths_Å": {"Si85–O133": 1.63}, "stiff_vibrations_per_cm": [3405, 3608], "bonded_neighbours_Å": {"Si85": "O133 1.63, N99 1.72, N94 1.72, N79 1.74", "O133": "H136 0.97, Si85 1.63"}, "bader_charges_e": {"Si85": 3.13, "O133": -1.49}, "gap_eV": {"r²SCAN+rVV10": 4.63, "HSE06-D3(BJ)": 5.02}, "band_edges_from_the_vacuum_eV": {"r²SCAN+rVV10": {"highest_filled": -6.62, "lowest_empty": -1.99}, "HSE06-D3(BJ)": {"highest_filled": -7.26, "lowest_empty": -2.24}}, "dipole_e_Å": -1.22}, {"state": "the arriving gas", "is": "a molecule of HCl", "lengths_Å": {"Cl151–H152": 1.28}, "stiff_vibrations_per_cm": [2979], "bonded_neighbours_Å": {"Cl151": "H152 1.28", "H152": "Cl151 1.28"}, "bader_charges_e": {"Cl151": -0.3, "H152": 0.3}, "homo_lumo_gap_eV": {"r²SCAN+rVV10": 7.79, "HSE06-D3(BJ)": 8.3}}, {"state": "the adsorbed complex", "is": "a minimum off the path, the lowest that was found before the step's heavy atoms react, which may lie at another site", "energy_eV": -0.6, "lengths_Å": {"Cl151–H152": 2.11, "H152–O133": 0.98, "Cl151–H144": 2.08}, "stiff_vibrations_per_cm": [2914, 3360, 3419], "bonded_neighbours_Å": {"O133": "H152 0.98, Si85 1.63", "H144": "O141 0.98", "Cl151": "none", "H152": "O133 0.98"}, "bader_charges_e": {"O133": -1.49, "H144": 0.68, "Cl151": -0.74, "H152": 0.67, "sum over the atoms from the gas": -0.07}, "gap_eV": {"r²SCAN+rVV10": 4.61, "HSE06-D3(BJ)": 5.0}, "dipole_e_Å": -1.42, "other_bonds_since_the_reactants": "N103–H136 formed, and O133–H136 parted"}, {"state": "the path's start", "is": "a minimum", "energy_eV": -0.37, "lengths_Å": {"Si85–Cl151": 3.92, "O133–H152": 1.68, "Cl151–H152": 1.32, "Si85–O133": 1.66}}, {"state": "the saddle", "is": "a saddle", "energy_eV": 1.5, "lengths_Å": {"Si85–Cl151": 2.29, "O133–H152": 0.97, "Cl151–H152": 2.12, "Si85–O133": 2.37}, "angles_deg": {"H152–Cl151–Si85": 74, "O133–Si85–Cl151": 69, "Cl151–H152–O133": 112, "Si85–O133–H152": 97}, "stiff_vibrations_per_cm": [1601, 3154, 3503, 3618], "bonded_neighbours_Å": {"Si85": "N99 1.69, N94 1.72, N79 1.79, Cl151 2.29", "O133": "H152 0.97, H136 0.99", "Cl151": "Si85 2.29", "H152": "O133 0.97"}, "bader_charges_e": {"Si85": 2.98, "O133": -1.35, "Cl151": -0.73, "H152": 0.68}, "gap_eV": {"r²SCAN+rVV10": 4.2, "HSE06-D3(BJ)": 5.02}, "dipole_e_Å": -1.12}, {"state": "the path's end", "is": "a minimum", "energy_eV": -0.16, "lengths_Å": {"Si85–Cl151": 2.06, "O133–H152": 0.97, "Cl151–H152": 3.91, "Si85–O133": 4.73}, "stiff_vibrations_per_cm": [1568, 3412, 3694, 3834], "bonded_neighbours_Å": {"Si85": "N99 1.70, N94 1.71, N79 1.73, Cl151 2.06", "O133": "H136 0.96, H152 0.97", "Cl151": "Si85 2.06", "H152": "O133 0.97"}, "bader_charges_e": {"Si85": 3.05, "O133": -1.29, "Cl151": -0.76, "H152": 0.66}, "gap_eV": {"r²SCAN+rVV10": 4.63, "HSE06-D3(BJ)": 5.04}, "dipole_e_Å": -0.92}, {"state": "the surface after the step", "is": "a minimum", "lengths_Å": {"Si85–Cl151": 2.07}, "stiff_vibrations_per_cm": [3408], "bonded_neighbours_Å": {"Si85": "N99 1.70, N94 1.71, N79 1.73, Cl151 2.07", "Cl151": "Si85 2.07"}, "bader_charges_e": {"Si85": 3.05, "Cl151": -0.76}, "gap_eV": {"r²SCAN+rVV10": 4.62, "HSE06-D3(BJ)": 5.01}, "band_edges_from_the_vacuum_eV": {"r²SCAN+rVV10": {"highest_filled": -6.57, "lowest_empty": -1.95}, "HSE06-D3(BJ)": {"highest_filled": -7.21, "lowest_empty": -2.2}}, "dipole_e_Å": -1.18}, {"state": "the leaving gas", "is": "a molecule of H₂O", "lengths_Å": {"O133–H152": 0.96}, "stiff_vibrations_per_cm": [1637, 3782, 3885], "bonded_neighbours_Å": {"O133": "H152 0.96, H136 0.96", "H152": "O133 0.96"}, "bader_charges_e": {"O133": -1.24, "H152": 0.62}, "homo_lumo_gap_eV": {"r²SCAN+rVV10": 7.2, "HSE06-D3(BJ)": 7.96}}]}, "structures": {"about": "Positions in Å of the reacting groups and the atoms that hold them, with the vacuum along +z. The minima and saddles are r²SCAN+rVV10's. The slab is periodic in its plane, so two bonded atoms may be printed a cell apart.", "the path's start": "N79 1.96 1.38 11.54; Si85 1.54 2.23 12.99; N94 2.20 3.80 13.15; N99 -0.15 2.40 12.94; O133 2.04 1.33 14.28; H136 1.95 0.37 14.05; Cl151 -0.01 1.22 16.45; H152 0.99 1.36 15.59", "the saddle": "N79 1.91 1.36 11.66; Si85 1.43 2.22 13.16; N94 2.21 3.75 13.22; N99 -0.20 2.54 12.85; O133 3.08 0.99 14.33; H136 2.63 0.13 14.12; Cl151 0.72 1.72 15.28; H152 2.78 1.22 15.23", "the path's end": "N79 1.95 1.38 11.58; Si85 1.51 2.24 13.01; N94 2.19 3.81 13.12; N99 -0.18 2.44 12.96; O133 4.91 -0.16 15.24; H136 4.63 -0.75 15.95; Cl151 1.97 1.32 14.79; H152 5.68 0.34 15.56"}, "notes_on_the_results": {"doubts": ["The crystal's own narrow channels run straight through the slab, to its held back. Its lowest empty level lies at its back.", "By the adsorbed complex, O133–H136 parted too. The equation doesn't show that, and the energies include it.", "Another proposed path, which might be lower, came to nothing in DFT. It reacted in another way first."]}, "run_times": ["search for the step's paths with the learned potential PET-MAD and D3(BJ) (152 atoms): 4,213 s on 16 vCPUs (AMD EPYC).", "starts for a second search with the learned potential PET-MAD and D3(BJ) (152 atoms): 432 s on 8 vCPUs (AMD EPYC).", "searches for saddles and their ends with a learned potential, and not DFT (152 atoms): 15 s on one shared H100.", "single points on a second search's paths with the learned potential PET-MAD and D3(BJ) (152 atoms): 155 s on 4 vCPUs (AMD EPYC).", "search for the lowest product with the learned potential PET-MAD and D3(BJ) (152 atoms): 351 s on 16 vCPUs (Intel Xeon).", "first guesses at the step's saddles with the learned potential PET-MAD and D3(BJ) (152 atoms): 566 s on 16 vCPUs (AMD EPYC).", "relaxations with a learned potential, and not DFT (149 atoms): 19 s on one shared H100.", "checks of the proposed structures with the learned potential PET-MAD and D3(BJ) (152 atoms): 65 s on 8 vCPUs (AMD EPYC).", "search for adsorbed complexes with the learned potential PET-MAD and D3(BJ) (152 atoms): 994 s on 16 vCPUs (AMD EPYC).", "single points of a molecule or a capped cluster in HSE06-D3(BJ), ωB97M-V, r²SCAN+rVV10, in a triple-zeta basis, in PySCF, 7 runs (2 to 22 atoms): 6 to 184 s each on 8 vCPUs (AMD EPYC, Intel Xeon).", "CCSD(T) of a molecule or a capped cluster in a triple-zeta basis, with MP2 in a quadruple-zeta one, in PySCF, 5 runs (19 to 22 atoms): 394 to 1,103 s each on 16 vCPUs (AMD EPYC, Intel Xeon).", "CCSD(T) of a molecule or a capped cluster in a triple-zeta basis, with MP2 in a quadruple-zeta one, in PySCF, 2 runs (2 to 3 atoms): 6 to 8 s each on 8 vCPUs (AMD EPYC, Intel Xeon)."]}